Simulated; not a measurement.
{"formula": "VRuIrGa", "space_group": "F-43m", "property": "magnetocrystalline anisotropy and orbital moments", "method": {"name": "r²SCAN with spin–orbit coupling, by second variation with a local stand-in for r²SCAN's exchange–correlation kernel in the spins' response", "program": "dft", "known_error": "We haven't tested its orbital moments against measurements."}, "notes": ["These values belong to the calculated collinear order, which may well not be the real one, and another order would have others.", "Orbital moments are means over a site's atoms, within atomic spheres, in second variation, and positive where parallel to the atom's spin.", "The finest k-mesh has 729 points, with 43 empty bands and a smearing of 0.1 eV.", "The remaining notes are on the crystal's structure and ground state.", "r²SCAN can give a metal moments that are too large, or that the real one lacks, and can choose the wrong order."], "caution": "The crystal's structure or ground state is in some doubt; see the notes after the results.", "values": {"anisotropy_constant_MJ_per_m3": null, "spin_magnetisation_T": 0.22, "orbital_moments_μB": {"spins along a": {"V": 0.017, "Ru": 0.015, "Ir": 0.025}}}, "structure": {"cell": {"a": 6.013}, "sites": [["V", "4a", 0, 0, 0], ["Ru", "4c", 0.25, 0.25, 0.25], ["Ir", "4d", 0.75, 0.75, 0.75], ["Ga", "4b", 0.5, 0.5, 0.5]], "relaxed_in": "r²SCAN", "starting_structure": "a calculated one from the Alexandria database"}, "ground_state": {"method": "r²SCAN", "program": "dft", "energy_above_hull_meV_per_atom": 35, "magnetic_order": "ferromagnetic", "kind_of_order_is_decided_in_this_method": false}, "notes_on_the_results": {"notes": ["Spin–orbit coupling is added to the collinear state by second variation. In r²SCAN the spin moments within atomic spheres are V 1.03, Ru −0.10 μB.", "The crystal and its order are cubic, so to second order in the coupling no direction is favoured. The fourth-order constant that is left isn't calculated. In a metal it is usually some hundredths of a MJ/m³, but can be much more where an atom has a large orbital moment.", "The remaining notes are on the crystal's structure and ground state.", "The magnetic order is undecided, since the lowest states are too close to rank with confidence."]}, "run_times": {"this_property": ["r²SCAN single point with force-theorem magnetic anisotropy (4 atoms, 9×9×9 k-mesh, spin-polarised): 36 s on 4 vCPUs (Intel Xeon)."]}}